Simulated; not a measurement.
{"material": "Bi(0001) on Pb-ended PbTiO₃(100) (tetragonal perovskite structure)", "family": "metal films on oxides and halides", "design": {"metal": "Bi(0001)", "substrate": "PbTiO3(100):Pb"}, "interface": "Bi(0001) on Pb-ended PbTiO₃(100) (tetragonal perovskite structure)", "metal_structure": "α-arsenic", "model": "A clean film on a clean face, at 0 K. It is strained to a common cell with at least six of its atoms to a layer, and never to a smaller one or a multiple of that, even where the two lattices match, so it usually meets the face at many different sites. The work of adhesion is the work to part them, or twice the metal's surface energy if that is less. The contact angle follows from it by the Young–Dupré equation.", "method": "r²SCAN+rVV10 with PAW, in the DFT code. The learned potential PET-MAD searched for the face's reconstruction and the film's placing, and DFT relaxed the lowest that it found, with the ceramic's lower half held and the film's outer layers rigid. There is no dipole correction. Each material's crystal, the ceramic's surface energy and the metal's were calculated once beforehand, and aren't among this design's timed runs. The crystals are from the DFT code, and a surface energy whose method isn't given above is from the DFT code.", "check_against_measurements": {"summary": "The work of adhesion was compared with published wetting, mostly read at second hand (Harding 1970, Ogino 1973, Li 1992, Gladkikh 2015, and others). Nearly all is of liquid drops, whose works were divided by 0.78, the median ratio of the liquids' measured tensions to the calculated surface energies. On 46 pairs, changes were 0.73 J/m² off, against 0.84 for predicting none, but changes of substrate alone were no better than predicting none, and Fe, Co and Ni on silica came out about 1 J/m² too low. So the least change is supported only for a change of metal. A single contact angle, fitted to all pairs, does better, at 0.60. Pairs that reacted in the laboratory were left out, though some are allowed here, such as Ti on MgO. The angle was not scored, and the height and the barrier are unchecked. Three pairs that were found later, on Y₂O₃ and BaTiO₃, were missed by 0.4 to 0.6 J/m², and leave those figures nearly as they are. Only 16 of the listed crystals were compared, so the rest are unchecked, as are films of Sb, Bi and compounds.", "properties": {"work of adhesion": {"bar": "missed, with an error in a change of 0.73 J/m² where at most 0.45 was allowed, and 73% of signs right where 80% were needed", "least_change_taken_as_resolved": "0.8 J/m²"}}, "failed": {"a work of adhesion's change between two substrates": "an error in a change of 0.68 J/m², against a bar of 0.45 and 0.60 for predicting no change"}}, "known_limit": "The work to part is the strained film's, while the metal's surface energy is the unstrained one. The contact angle, the cap on the work of adhesion and any interface energy therefore mix the two, and may be biased where the strain changes the film's area by over 5%, as it does in this cell. The size of that bias wasn't calculated.", "warnings": ["This face's ending names its highest atoms, or an ionic crystal's highest cation, which needn't make up its whole outer plane.", "There is no Hubbard U, and no spin unless the metal is a magnet, so electrons that pass to the oxide's cations are poorly described.", "There is no spin–orbit coupling, which weakens the bonds of metallic bismuth, and lowers the conduction edge of a compound of lead or bismuth."], "work_of_adhesion_J_per_m2": 0.3, "work_to_part_J_per_m2": 0.3, "work_to_part_before_sides_relax_J_per_m2": 0.31, "work_to_part_by_PET_MAD_J_per_m2": 0.13, "given_back_as_sides_relax_J_per_m2": {"film": 0.0, "ceramic": 0.0}, "contact_angle_degrees": null, "metal_surface_energy_J_per_m2": 0.31, "ceramic_surface_energy_mean_of_both_faces_J_per_m2": 1.07, "first_layer_above_highest_ceramic_atom_angstrom": 3.31, "first_layer_to_nearest_ceramic_atom": {"Bi–Ti": {"least_angstrom": 5.43, "mean_angstrom": 5.62, "film_atoms": 7, "film_atoms_near_the_least": 6, "near_means_within_angstrom": 0.35}, "Bi–O": {"least_angstrom": 3.78, "mean_angstrom": 3.99, "film_atoms": 7, "film_atoms_near_the_least": 5, "near_means_within_angstrom": 0.35}, "Bi–Pb": {"least_angstrom": 3.46, "mean_angstrom": 3.58, "film_atoms": 7, "film_atoms_near_the_least": 6, "near_means_within_angstrom": 0.35}}, "in_the_top_angstrom_of_a_cell_of_the_bare_face": "1 Pb and 1 O", "area_angstrom2": 130.6, "film_principal_strains": [0.0656, -0.0104], "angle_as_laid_between_film_shortest_in_plane_bond_and_face_shortest_repeat_degrees": 31.9, "k_mesh": [4, 2, 1], "electron_barrier_with_HSE06_edges_eV": 1.97, "ceramic_HSE06_gap_on_its_mesh_eV": 2.92, "barrier_range_over_the_middle_atoms_eV": 0.15, "barrier_definition": "The bulk's HSE06 conduction edge, lined up on the electrostatic potential at the slab's middle atoms, less the slab's r²SCAN+rVV10 Fermi level. The range is the span of those atoms' line-ups. That span is between single sites of a thin, relaxed slab, and isn't the mean's error. In 173 test designs the innermost atoms alone moved the mean by at most about 0.25 eV.", "crystals": ["PbTiO₃ is indexed in P4mm, with a = 3.874 Å, c = 4.215 Å, as DFT relaxed it. It started from the Crystallography Open Database's entry 2107521, which PET-MAD relaxed first.", "Bi is indexed in R-3m, with a = 4.521 Å, c = 12.034 Å, as DFT relaxed it. It started from the Crystallography Open Database's entry 9009658, which PET-MAD relaxed first."], "structure_relaxed_by_PET_MAD": {"cell_angstrom": [[-7.749, 0.0, 0.0], [-3.874, -16.86, 0.0], [0.0, 0.0, 33.976]], "elements": ["Ti", "Ti", "Ti", "Ti", "Ti", "Ti", "Ti", "Ti", "O", "O", "O", "O", "O", "O", "O", "O", "O", "O", "O", "O", "O", "O", "O", "O", "Pb", "Pb", "Pb", "Pb", "Pb", "Pb", "Pb", "Pb", "O", "O", "O", "O", "O", "O", "O", "O", "Ti", "Ti", "Ti", "Ti", "Ti", "Ti", "Ti", "Ti", "O", "O", "O", "O", "O", "O", "O", "O", "O", "O", "O", "O", "O", "O", "O", "O", "Pb", "Pb", "Pb", "Pb", "Pb", "Pb", "Pb", "Pb", "O", "O", "O", "O", "O", "O", "O", "O", "Ti", "Ti", "Ti", "Ti", "Ti", "Ti", "Ti", "Ti", "O", "O", "O", "O", "O", "O", "O", "O", "O", "O", "O", "O", "O", "O", "O", "O", "Pb", "Pb", "Pb", "Pb", "Pb", "Pb", "Pb", "Pb", "O", "O", "O", "O", "O", "O", "O", "O", "Bi", "Bi", "Bi", "Bi", "Bi", "Bi", "Bi", "Bi", "Bi", "Bi", "Bi", "Bi", "Bi", "Bi", "Bi", "Bi", "Bi", "Bi", "Bi", "Bi", "Bi", "Bi", "Bi", "Bi", "Bi", "Bi", "Bi", "Bi", "Bi", "Bi", "Bi", "Bi", "Bi", "Bi", "Bi", "Bi", "Bi", "Bi", "Bi", "Bi", "Bi", "Bi"], "positions_angstrom": [[-5.812, -10.703, 5.698], [-5.812, -6.488, 5.698], [-5.812, -2.273, 5.698], [-9.686, -10.703, 5.698], [-1.937, -6.488, 5.698], [-1.937, -2.273, 5.698], [-5.812, -14.918, 5.698], [-9.686, -14.918, 5.698], [-5.812, -8.952, 5.649], [-5.812, -4.737, 5.649], [-5.812, -0.522, 5.649], [-9.686, -8.952, 5.649], [-1.938, -4.737, 5.649], [-1.938, -0.522, 5.649], [-5.812, -13.167, 5.649], [-9.686, -13.167, 5.649], [-7.749, -11.023, 5.5], [-7.749, -6.808, 5.5], [-7.749, -2.593, 5.5], [-3.875, -11.023, 5.5], [-3.875, -6.808, 5.5], [-3.875, -2.593, 5.5], [-7.749, -15.238, 5.5], [-3.875, -15.238, 5.5], [-7.749, -12.702, 7.38], [-7.749, -8.487, 7.38], [-7.749, -4.272, 7.38], [-3.874, -12.702, 7.38], [-3.874, -8.487, 7.38], [-3.874, -4.272, 7.38], [-3.874, -0.057, 7.38], [-7.749, -0.057, 7.38], [-5.812, -11.01, 7.504], [-5.812, -6.796, 7.504], [-5.812, -2.581, 7.504], [-9.686, -11.01, 7.504], [-1.938, -6.796, 7.504], [-1.938, -2.581, 7.504], [-5.812, -15.226, 7.504], [-9.686, -15.226, 7.504], [-5.812, -10.678, 9.474], [-5.812, -6.464, 9.474], [-5.812, -2.249, 9.474], [-9.686, -10.678, 9.474], [-1.937, -6.464, 9.474], [-1.937, -2.249, 9.474], [-5.812, -14.894, 9.474], [-9.686, -14.894, 9.474], [-5.812, -8.915, 9.474], [-5.812, -4.7, 9.474], [-5.812, -0.485, 9.474], [-9.686, -8.915, 9.474], [-1.937, -4.7, 9.474], [-1.937, -0.485, 9.474], [-5.812, -13.13, 9.474], [-9.686, -13.13, 9.474], [-7.749, -11.039, 9.474], [-7.749, -6.824, 9.474], [-7.749, -2.609, 9.474], [-3.874, -11.039, 9.474], [-3.874, -6.824, 9.474], [-3.874, -2.609, 9.474], [-7.749, -15.254, 9.474], [-3.874, -15.254, 9.474], [-7.747, -12.6, 11.378], [-7.749, -8.387, 11.38], [-7.748, -4.173, 11.382], [-3.873, -12.605, 11.375], [-3.874, -8.387, 11.373], [-3.874, -4.168, 11.376], [-7.747, -16.813, 11.377], [-3.873, -16.82, 11.381], [-5.816, -11.034, 11.387], [-5.819, -6.819, 11.387], [-5.817, -2.603, 11.389], [-9.681, -11.034, 11.387], [-1.93, -6.819, 11.387], [-1.932, -2.604, 11.388], [-5.812, -15.249, 11.388], [-9.687, -15.249, 11.388], [-5.81, -10.652, 13.399], [-5.807, -6.44, 13.401], [-5.808, -2.224, 13.404], [-9.683, -10.651, 13.4], [-1.939, -6.44, 13.402], [-1.94, -2.224, 13.404], [-5.814, -14.866, 13.402], [-9.681, -14.866, 13.402], [-5.801, -8.883, 13.386], [-5.815, -4.671, 13.39], [-5.833, -0.455, 13.395], [-9.69, -8.882, 13.385], [-1.928, -4.671, 13.389], [-1.913, -0.455, 13.396], [-5.791, -13.097, 13.389], [-9.703, -13.097, 13.389], [-7.746, -11.054, 13.361], [-7.746, -6.846, 13.373], [-7.747, -2.634, 13.373], [-3.872, -11.043, 13.345], [-3.872, -6.827, 13.338], [-3.873, -2.609, 13.342], [-7.747, -15.262, 13.348], [-3.873, -15.266, 13.363], [-7.744, -12.407, 15.286], [-7.747, -8.18, 15.294], [-7.749, -3.984, 15.273], [-3.87, -12.455, 15.225], [-3.874, -8.26, 15.225], [-3.875, -4.038, 15.243], [-7.745, -16.654, 15.268], [-3.872, -16.643, 15.25], [-5.8, -11.046, 15.239], [-5.794, -6.838, 15.24], [-5.799, -2.624, 15.242], [-9.691, -11.044, 15.239], [-1.95, -6.836, 15.242], [-1.948, -2.625, 15.241], [-5.816, -15.261, 15.24], [-9.679, -15.262, 15.24], [-11.713, -4.259, 18.864], [-7.82, -1.879, 18.794], [-11.711, 0.556, 18.868], [-11.714, -9.09, 18.832], [-15.568, -6.675, 18.787], [-11.703, -13.934, 18.804], [-15.583, -11.488, 18.821], [-12.959, -6.691, 20.358], [-9.058, -4.268, 20.346], [-12.966, -1.856, 20.374], [-12.949, -11.523, 20.344], [-9.072, -9.059, 20.342], [-9.058, 0.527, 20.353], [-16.838, -13.878, 20.363], [-14.046, -4.289, 22.852], [-10.172, -1.88, 22.852], [-6.297, 0.528, 22.852], [-14.046, -9.106, 22.852], [-10.172, -6.697, 22.852], [-14.046, -13.923, 22.852], [-10.172, -11.514, 22.852], [-11.463, -4.289, 24.465], [-7.589, -1.88, 24.465], [-11.463, 0.528, 24.465], [-11.463, -9.106, 24.465], [-15.337, -6.697, 24.465], [-11.463, -13.923, 24.465], [-15.337, -11.514, 24.465], [-12.754, -6.697, 26.863], [-8.88, -4.289, 26.863], [-12.754, -1.88, 26.863], [-12.754, -11.514, 26.863], [-8.88, -9.106, 26.863], [-8.88, 0.528, 26.863], [-16.629, -13.923, 26.863], [-14.046, -4.289, 28.476], [-10.172, -1.88, 28.476], [-6.297, 0.528, 28.476], [-14.046, -9.106, 28.476], [-10.172, -6.697, 28.476], [-14.046, -13.923, 28.476], [-10.172, -11.514, 28.476]]}, "structure_relaxed_by_DFT": {"cell_angstrom": [[-7.749, 0.0, 0.0], [-3.874, -16.86, 0.0], [0.0, 0.0, 33.976]], "elements": ["Ti", "Ti", "Ti", "Ti", "Ti", "Ti", "Ti", "Ti", "O", "O", "O", "O", "O", "O", "O", "O", "O", "O", "O", "O", "O", "O", "O", "O", "Pb", "Pb", "Pb", "Pb", "Pb", "Pb", "Pb", "Pb", "O", "O", "O", "O", "O", "O", "O", "O", "Ti", "Ti", "Ti", "Ti", "Ti", "Ti", "Ti", "Ti", "O", "O", "O", "O", "O", "O", "O", "O", "O", "O", "O", "O", "O", "O", "O", "O", "Pb", "Pb", "Pb", "Pb", "Pb", "Pb", "Pb", "Pb", "O", "O", "O", "O", "O", "O", "O", "O", "Ti", "Ti", "Ti", "Ti", "Ti", "Ti", "Ti", "Ti", "O", "O", "O", "O", "O", "O", "O", "O", "O", "O", "O", "O", "O", "O", "O", "O", "Pb", "Pb", "Pb", "Pb", "Pb", "Pb", "Pb", "Pb", "O", "O", "O", "O", "O", "O", "O", "O", "Bi", "Bi", "Bi", "Bi", "Bi", "Bi", "Bi", "Bi", "Bi", "Bi", "Bi", "Bi", "Bi", "Bi", "Bi", "Bi", "Bi", "Bi", "Bi", "Bi", "Bi", "Bi", "Bi", "Bi", "Bi", "Bi", "Bi", "Bi", "Bi", "Bi", "Bi", "Bi", "Bi", "Bi", "Bi", "Bi", "Bi", "Bi", "Bi", "Bi", "Bi", "Bi"], "positions_angstrom": [[-5.812, -10.703, 5.698], [-5.812, -6.488, 5.698], [-5.812, -2.273, 5.698], [-9.686, -10.703, 5.698], [-1.937, -6.488, 5.698], [-1.937, -2.273, 5.698], [-5.812, -14.918, 5.698], [-9.686, -14.918, 5.698], [-5.812, -8.952, 5.649], [-5.812, -4.737, 5.649], [-5.812, -0.522, 5.649], [-9.686, -8.952, 5.649], [-1.938, -4.737, 5.649], [-1.938, -0.522, 5.649], [-5.812, -13.167, 5.649], [-9.686, -13.167, 5.649], [-7.749, -11.023, 5.5], [-7.749, -6.808, 5.5], [-7.749, -2.593, 5.5], [-3.875, -11.023, 5.5], [-3.875, -6.808, 5.5], [-3.875, -2.593, 5.5], [-7.749, -15.238, 5.5], [-3.875, -15.238, 5.5], [-7.749, -12.702, 7.38], [-7.749, -8.487, 7.38], [-7.749, -4.272, 7.38], [-3.874, -12.702, 7.38], [-3.874, -8.487, 7.38], [-3.874, -4.272, 7.38], [-3.874, -0.057, 7.38], [-7.749, -0.057, 7.38], [-5.812, -11.01, 7.504], [-5.812, -6.796, 7.504], [-5.812, -2.581, 7.504], [-9.686, -11.01, 7.504], [-1.938, -6.796, 7.504], [-1.938, -2.581, 7.504], [-5.812, -15.226, 7.504], [-9.686, -15.226, 7.504], [-5.812, -10.678, 9.474], [-5.812, -6.464, 9.474], [-5.812, -2.249, 9.474], [-9.686, -10.678, 9.474], [-1.937, -6.464, 9.474], [-1.937, -2.249, 9.474], [-5.812, -14.894, 9.474], [-9.686, -14.894, 9.474], [-5.812, -8.915, 9.474], [-5.812, -4.7, 9.474], [-5.812, -0.485, 9.474], [-9.686, -8.915, 9.474], [-1.937, -4.7, 9.474], [-1.937, -0.485, 9.474], [-5.812, -13.13, 9.474], [-9.686, -13.13, 9.474], [-7.749, -11.039, 9.474], [-7.749, -6.824, 9.474], [-7.749, -2.609, 9.474], [-3.874, -11.039, 9.474], [-3.874, -6.824, 9.474], [-3.874, -2.609, 9.474], [-7.749, -15.254, 9.474], [-3.874, -15.254, 9.474], [-7.749, -12.614, 11.347], [-7.748, -8.4, 11.35], [-7.748, -4.185, 11.353], [-3.874, -12.614, 11.351], [-3.874, -8.396, 11.347], [-3.874, -4.18, 11.346], [-7.749, -16.827, 11.346], [-3.874, -16.83, 11.354], [-5.814, -11.038, 11.381], [-5.818, -6.822, 11.38], [-5.818, -2.606, 11.381], [-9.683, -11.037, 11.381], [-1.93, -6.822, 11.38], [-1.93, -2.606, 11.381], [-5.808, -15.251, 11.382], [-9.689, -15.251, 11.382], [-5.815, -10.663, 13.377], [-5.815, -6.449, 13.377], [-5.813, -2.236, 13.38], [-9.682, -10.663, 13.377], [-1.932, -6.448, 13.376], [-1.934, -2.235, 13.378], [-5.812, -14.88, 13.379], [-9.685, -14.88, 13.381], [-5.814, -8.887, 13.371], [-5.823, -4.673, 13.371], [-5.825, -0.458, 13.377], [-9.683, -8.886, 13.372], [-1.924, -4.672, 13.372], [-1.922, -0.458, 13.376], [-5.802, -13.103, 13.375], [-9.694, -13.103, 13.377], [-7.748, -11.058, 13.331], [-7.748, -6.848, 13.341], [-7.748, -2.631, 13.346], [-3.874, -11.042, 13.324], [-3.873, -6.82, 13.311], [-3.873, -2.608, 13.312], [-7.748, -15.262, 13.321], [-3.874, -15.269, 13.34], [-7.748, -12.483, 15.189], [-7.748, -8.24, 15.214], [-7.75, -4.004, 15.227], [-3.874, -12.441, 15.19], [-3.872, -8.258, 15.161], [-3.872, -4.071, 15.152], [-7.747, -16.719, 15.165], [-3.876, -16.642, 15.219], [-5.81, -11.058, 15.218], [-5.8, -6.846, 15.216], [-5.796, -2.635, 15.218], [-9.685, -11.056, 15.218], [-1.946, -6.843, 15.218], [-1.95, -2.631, 15.22], [-5.82, -15.275, 15.221], [-9.676, -15.275, 15.221], [-11.697, -4.271, 18.615], [-7.788, -1.898, 18.46], [-11.693, 0.581, 18.593], [-11.688, -9.143, 18.576], [-15.544, -6.661, 18.475], [-11.674, -13.98, 18.5], [-15.556, -11.451, 18.534], [-12.948, -6.716, 20.1], [-9.016, -4.272, 20.074], [-12.955, -1.838, 20.112], [-12.925, -11.58, 20.084], [-9.032, -9.038, 20.084], [-9.025, 0.482, 20.074], [-16.812, -13.849, 20.095], [-14.065, -4.281, 22.458], [-10.19, -1.872, 22.458], [-6.316, 0.536, 22.458], [-14.065, -9.098, 22.458], [-10.19, -6.69, 22.458], [-14.065, -13.915, 22.458], [-10.19, -11.507, 22.458], [-11.482, -4.281, 24.071], [-7.608, -1.872, 24.071], [-11.482, 0.536, 24.071], [-11.482, -9.098, 24.071], [-15.356, -6.69, 24.071], [-11.482, -13.915, 24.071], [-15.356, -11.507, 24.071], [-12.773, -6.69, 26.469], [-8.899, -4.281, 26.469], [-12.773, -1.872, 26.469], [-12.773, -11.507, 26.469], [-8.899, -9.098, 26.469], [-8.899, 0.536, 26.469], [-16.648, -13.915, 26.469], [-14.065, -4.281, 28.082], [-10.19, -1.872, 28.082], [-6.316, 0.536, 28.082], [-14.065, -9.098, 28.082], [-10.19, -6.69, 28.082], [-14.065, -13.915, 28.082], [-10.19, -11.507, 28.082]]}, "notes_on_the_results": {"why_null": "Values of contact_angle_degrees that aren't known to be sound are left out."}, "run_times": ["search of a film's placings with PET-MAD (162 atoms): 135 s on 16 vCPUs (AMD EPYC).", "r²SCAN+rVV10 relaxation of a slab, 5 runs (42 to 162 atoms): 40 to 662 s each on 16 vCPUs (AMD EPYC, Intel Xeon).", "r²SCAN+rVV10 relaxation of a joined cell (162 atoms): 619 s on 32 vCPUs (Intel Xeon).", "r²SCAN+rVV10 relaxation of a bare slab, 2 runs (120 atoms): 186 to 198 s each on 16 vCPUs (AMD EPYC).", "r²SCAN+rVV10 relaxation of a bare film in the DFT code, 2 runs (42 atoms): 61 to 130 s each on 16 vCPUs (AMD EPYC).", "r²SCAN+rVV10 single point of a crystal (5 atoms): 5 s on 16 vCPUs (AMD EPYC).", "HSE06 single point of a crystal (5 atoms): 7 s on 16 vCPUs (AMD EPYC).", "r²SCAN+rVV10 single point of a joined cell (162 atoms): 268 s on 32 vCPUs (Intel Xeon)."]}